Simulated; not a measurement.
{"formula": "CsRbTcO4", "space_group": "P2_1/m", "property": "orbital make-up of the electronic states", "method": {"name": "r²SCAN, with Löwdin's projections of the states", "program": "our DFT code", "known_error": "In our tests on 61 crystals, our DFT code and VASP agreed within 0.05 eV on a centre and 1 point on a share nine times in ten, but another choice of orbitals often changes a share by 10 to 60% of itself, and typically moves a centre by 0.1 eV, or by 0.3 for an early metal's d and 0.7 for a metal's p."}, "notes": ["Our DFT code projects the states on free atoms' orbitals, made orthogonal by Löwdin's method, and our own script averages over energy, so counts and shares are approximate.", "A shell's centre is the mean energy of the middle 80% of its filled states, over all its element's atoms, and its marks are the means around their 10% and 90% points. Its count includes its share of the bonds, so a formally empty shell has one too.", "What a shell has below the lowest energy that is counted, as in the 2s bands of N, O and F, is left out, so its count can be short.", "Energies are from the valence-band top, and states are counted down to −12 eV, or −17 for Cs 5p and Rb 4p. A shell may have gaps between its marks, so its centre is a mean and needn't be a level. Weight in a distant band can pull a mark far out, and the centre too.", "The shares of the highest filled and the lowest empty state are means over any states that are degenerate with them. Those within 0.3 eV can differ, since a flatter band nearby can outweigh that state.", "The rest of the states lies in shells that aren't named, such as most elements' outer s, or in no orbital, as between the atoms. Most metals' empty p shells aren't projected on, so their neighbours' counts and shares take in part of that weight.", "The empty d shell of Cs isn't projected on, so the other atoms' shares take in part of that weight.", "These states are calculated without spin–orbit coupling, which would split Cs 5p and Rb 4p.", "The remaining notes are on the crystal's structure and ground state.", "r²SCAN can choose the wrong magnetic order, or give one to a crystal that really has none."], "caution": "The crystal's structure or ground state is in some doubt; see the notes after the results.", "values": {"filled_shells": {"Cs 5p": {"electrons_per_atom": 5.9, "centre_eV": -9.19, "lower_mark_eV": -9.6, "upper_mark_eV": -8.3}, "Rb 4p": {"electrons_per_atom": 6.0, "centre_eV": -11.8, "lower_mark_eV": -12.0, "upper_mark_eV": -11.7}, "Tc 4d": {"electrons_per_atom": 4.5, "centre_eV": -6.52, "lower_mark_eV": -7.0, "upper_mark_eV": -2.6}, "O 2p": {"electrons_per_atom": 4.9, "centre_eV": -4.7, "lower_mark_eV": -6.8, "upper_mark_eV": -3.5}}, "shares_within_0.3_eV_of_the_valence_band_top_percent": {"Tc 4d": 48, "O 2p": 48, "the rest": 4}, "shares_within_0.3_eV_of_the_conduction_band_bottom_percent": {"Tc 4d": 50, "O 2p": 45, "the rest": 5}, "shares_of_the_highest_filled_state_percent": {"O 2p": 48, "Tc 4d": 48, "the rest": 4}, "shares_of_the_lowest_empty_state_percent": {"Tc 4d": 50, "O 2p": 44, "the rest": 6}}, "structure": {"cell": {"a": 5.878, "b": 6.316, "c": 8.353, "beta": 106.58}, "sites": [["Cs", "2e", 0.1492, 0.25, 0.1218], ["Rb", "2e", 0.7971, 0.25, 0.4876], ["Tc", "2e", 0.3962, 0.25, 0.7398], ["O", "2e", 0.318, 0.25, 0.516], ["O", "2e", 0.7082, 0.25, 0.8043], ["O", "4f", 0.2594, 0.0268, 0.7999]], "relaxed_in": "r²SCAN", "starting_structure": "a calculated one from the Alexandria database"}, "ground_state": {"method": "r²SCAN", "program": "our DFT code", "energy_above_hull_meV_per_atom": 25, "magnetic_order": "antiferromagnetic", "kind_of_order_is_decided_in_this_method": false}, "notes_on_the_results": {"notes": ["The highest energy at which Cs 5p holds most of the states is −8.76 eV, and the next band begins 1.70 eV above that. The highest energy at which Rb 4p holds most of the states is −11.61 eV, and the next band begins 1.95 eV above that.", "The remaining notes are on the crystal's structure and ground state.", "The magnetic order is undecided, since the lowest states are too close to rank with confidence.", "The gap depends on the order: in r²SCAN and on the same k-points, another state, with a net moment of 1.0 μB per formula unit, has a gap that is 0.14 eV narrower.", "Without a U, the gap in r²SCAN of a compound with moments on an open d shell can be several times too narrow."]}, "run_times": {"this_property": ["Our DFT code, r²SCAN single point with density of states (28 atoms, 4×4×4 k-mesh, 7×7×7 k-mesh for the density of states, spin-polarised): 9.1 min on 16 vCPUs (Intel Xeon)."]}}